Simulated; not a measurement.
{"formula": "RbLi2AsS4", "space_group": "I-42m", "property": "effective masses", "method": {"name": "r²SCAN without spin–orbit coupling or phonons, as the bare bands' conductivity masses, averaged over each edge's carriers at 300 K", "program": "The DFT code and BoltzTraP2 26.3.1", "known_error": "In our tests against HSE06 with spin–orbit coupling, r²SCAN's mean masses were 8% off for the electrons of 12 semiconductors and 13% off for the holes of nine, which were mostly too light."}, "notes": ["A carrier's mass is the harmonic mean over directions.", "The distance to the next band is the least at one k-point, among the states within 0.1 eV of the edge.", "Coordinates of k are in the reciprocal axes of the conventional cell.", "The remaining notes are on the crystal's structure and ground state.", "The gap in r²SCAN is typically 20 to 30% too narrow, by our tests."], "structure": {"cell": {"a": 6.683, "c": 8.443}, "sites": [["Rb", "2a", 0, 0, 0], ["Li", "4d", 0, 0.5, 0.25], ["As", "2b", 0, 0, 0.5], ["S", "8i", 0.1873, 0.1873, 0.3503]], "relaxed_in": "r²SCAN", "starting_structure": "a calculated one from the Alexandria database"}, "values": {"electron_mass_mₑ": 0.68, "electron_masses_by_direction_mₑ": {"in the ab plane": 0.75, "along c": 0.57}, "electron_density_of_states_mass_mₑ": 0.67, "effective_density_of_conduction_states_at_300_K_per_cm3": 1.4e+19, "conduction_bottom_at": "zone-boundary point k = (0, 0, 1)", "distance_to_the_next_conduction_band_eV": 2.13, "hole_mass_mₑ": 2.6, "hole_masses_by_direction_mₑ": {"in the ab plane": 2.5, "along c": 2.9}, "hole_density_of_states_mass_mₑ": 5.0, "effective_density_of_valence_states_at_300_K_per_cm3": 2.8e+20, "valence_top_at": "near k = (0.07, 0.05, 1)", "distance_to_the_next_valence_band_eV": 0.0}, "ground_state": {"method": "r²SCAN", "program": "dft", "energy_above_hull_meV_per_atom": 3, "magnetic_order": "none"}, "run_times": {"this_property": ["r²SCAN single point with band energies, 4 runs (8 atoms, 75 k-points): from 6 s (bands at 1 k-point) to 12 s (bands at 7 k-points) on 4 vCPUs (AMD EPYC), summing to 36 s.", "r²SCAN single point with band energies, 3 runs (8 atoms, 75 k-points): from 7 s to 11 s (both of those: bands at 320 k-points) on 16 vCPUs, summing to 27 s.", "BoltzTraP2, band interpolation and Boltzmann transport (8 atoms, 4 bands, 321 irreducible k-points): 10 s on 4 vCPUs (AMD EPYC).", "Together these used 10 vCPU-minutes."]}}